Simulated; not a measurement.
{"formula": "Ca3NpO6", "space_group": "R-3", "property": "effective masses", "method": {"name": "r²SCAN without spin–orbit coupling or phonons, as the bare bands' conductivity masses, averaged over each edge's carriers at 300 K", "program": "The DFT code and BoltzTraP2 26.3.1"}, "notes": ["A carrier's mass is the harmonic mean over directions.", "The distance to the next band is the least at one k-point, among the states within 0.1 eV of the edge.", "A density-of-states mass is that of one band with both spins which would hold as many carriers.", "The moments are held in their order, which a real crystal may have lost at 300 K. Another order, even of nearly the same energy, can halve or double a heavy mass.", "Values are capped at 50 mₑ. A heavier mass is only rough, and the interpolation's noise can make it far too light.", "In reality an actinide's 5f bands are much changed by spin–orbit coupling and by correlation, which are left out, so the figures for any edge that is made of them are only a rough guide.", "Coordinates of k are in the reciprocal axes of the conventional cell.", "The remaining notes are on the crystal's structure and ground state.", "A partly filled 5f shell has several states in r²SCAN, and a calculation can end in one that is up to 0.1 eV per atom above the lowest, with another gap and another ranking of the magnetic orders.", "The ground state's moments on neptunium are the spins alone, without the orbital moments that spin–orbit coupling brings. The real moments on neptunium, and their order, may be quite different, or they may vanish.", "r²SCAN puts the filled 5f levels of neptunium too high and the empty ones too low, so the real gap may be much wider than r²SCAN's, as it was by 1.5 to 2 eV in our tests of three dioxides.", "With spin–orbit coupling a gap in r²SCAN is usually too narrow, so it needn't be nearer the real one than the gap without.", "r²SCAN can choose the wrong magnetic order, or give one to a crystal that really has none."], "caution": "Some of these results are doubtful; see the notes after them.", "values": {"electron_mass_mₑ": "over 50", "electron_masses_by_direction_mₑ": {"in the ab plane": 48, "along c": "over 50"}, "electron_density_of_states_mass_mₑ": 24, "effective_density_of_conduction_states_at_300_K_per_cm3": 3e+21, "conduction_bottom_at": "zone-boundary point k = (0.5, 0.5, 0)", "distance_to_the_next_conduction_band_of_its_spin_eV": 0.0, "distance_to_the_conduction_bottom_of_the_other_spin_eV": 0.01, "hole_mass_mₑ": "over 50", "hole_masses_by_direction_mₑ": {"in the ab plane": "over 50", "along c": "over 50"}, "hole_density_of_states_mass_mₑ": 35, "effective_density_of_valence_states_at_300_K_per_cm3": 5.2e+21, "valence_top_at": "Γ", "distance_to_the_next_valence_band_of_its_spin_eV": 0.8, "distance_to_the_valence_top_of_the_other_spin_eV": 0.01}, "structure": {"cell": {"a": 9.593, "c": 11.336}, "sites": [["Ca", "18f", 0.0391, 0.2676, 0.2099], ["Np", "3a", 0, 0, 0], ["Np", "3b", 0, 0, 0.5], ["O", "18f", 0.0263, 0.1809, 0.8876], ["O", "18f", 0.0294, 0.1978, 0.4052]], "relaxed_in": "r²SCAN", "starting_structure": "a calculated one from the Alexandria database"}, "ground_state": {"method": "r²SCAN", "program": "dft", "energy_above_hull_meV_per_atom": 0, "magnetic_order": "ferrimagnetic", "kind_of_order_is_decided_in_this_method": false}, "notes_on_the_results": {"notes": ["Electrons, whose edge lies at the zone-boundary point k = (0.5, 0.5, 0): 48.3 mₑ in the ab plane and 64 along c, with a harmonic mean of 53. Their density-of-states mass, that of one band with both spins which would hold as many carriers as all their valleys do, is 24.1 mₑ. At the edge's own wavevector, the next band of its spin lies 0.07 eV higher. Among the states within 0.1 eV of the edge, that vertical distance falls to zero. The other spin's edge lies about 0.01 eV higher.", "The valence band comes within 0.02 eV of its top at the zone-boundary point k = (0.5, 0.5, 0) too.", "Holes, whose edge lies at Γ: 6000 mₑ in the ab plane and 5100 along c, with a harmonic mean of 5700. Their band comes within 0.02 eV of that edge at the zone-boundary point k = (0.5, 0.5, 0), where the gap counts as direct. Their density-of-states mass, that of one band with both spins which would hold as many carriers as all their valleys do, is 34.9 mₑ. At the edge's own wavevector, the next band of its spin lies 0.80 eV lower. Among the states within 0.1 eV of the edge, that vertical distance is no smaller. The other spin's edge lies about 0.01 eV lower.", "HSE06 puts a band edge in another valley, so the masses may differ from these.", "The gap of these bands, 2.27 eV, is well under HSE06's, 4.35, so their edges may be other states than the real ones, or have other shapes.", "The remaining notes are on the crystal's structure and ground state.", "The magnetic order is undecided, since the lowest states are too close to rank with confidence. Its opposed Np moments are equal, as in an antiferromagnet, and it counts as ferrimagnetic only because no symmetry relates their sites."], "on_the_method": {"known_error": "We have no test on magnets or on bands as narrow as its electrons' and holes', whose masses depend strongly on the functional, and whose real carriers often hop as small polarons."}}, "run_times": {"this_property": ["r²SCAN single point with band energies, 5 runs (20 atoms, 128 k-points, spin-polarised): from 16 s (bands at 35 k-points) to 42 s (bands at 320 k-points) on 16 vCPUs, summing to 2.5 min.", "BoltzTraP2, band interpolation and Boltzmann transport (20 atoms, 18 bands, 70 irreducible k-points): 6 s on 4 vCPUs (AMD EPYC).", "Together these used 40 vCPU-minutes."]}}